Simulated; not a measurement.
{"material": "Cu(111) on B-ended MgB₂(0001) (aluminium diboride structure)", "family": "metal films on borides", "design": {"metal": "Cu(111)", "substrate": "MgB2(0001):B"}, "interface": "Cu(111) on B-ended MgB₂(0001) (aluminium diboride structure)", "metal_structure": "fcc", "model": "A clean film on a clean face, at 0 K. It is strained to a common cell with at least six of its atoms to a layer, and never to a smaller one or a multiple of that, even where the two lattices match, so it usually meets the face at many different sites. The work of adhesion is the work to part them, or twice the metal's surface energy if that is less. The contact angle follows from it by the Young–Dupré equation.", "method": "r²SCAN+rVV10 with PAW at 450 eV, in the DFT code. The learned potential PET-MAD searched for the face's reconstruction and the film's placing, and DFT relaxed the lowest that it found, with the ceramic's lower half held and the film's outer layers rigid. There is no dipole correction. Each material's crystal and surface energy, and an insulator's band edges, were calculated once beforehand, and aren't among this design's timed runs.", "check_against_measurements": {"summary": "The work of adhesion was compared with published wetting, mostly read at second hand (Samsonov 1973, Passerone 2006 and 2007, and others). Nearly all is of liquid drops, whose works were divided by 0.78, the median ratio of the liquids' measured tensions to the calculated surface energies. On 18 pairs, changes were 1.21 J/m² off, against 1.36 for predicting none. All 18 were calculated to wet fully, though 13 were measured at over 90°, perhaps on oxidised faces. Each value is then twice the metal's surface energy, whatever the substrate. With one disputed pair, Cu on TiB₂, the method is no better than predicting no change. The height is unchecked. Those pairs are all on TiB₂, ZrB₂ and HfB₂, so the other borides are unchecked, as are films of Sb, Bi and compounds.", "properties": {"work of adhesion": {"bar": "missed, with an error in a change of 1.21 J/m² where at most 0.45 was allowed, and 55% of signs right where 80% were needed", "least_change_taken_as_resolved": "1.3 J/m²"}}}, "warnings": ["This face's ending names its highest atoms, or an ionic crystal's highest cation, which needn't make up its whole outer plane."], "work_of_adhesion_J_per_m2": 3.71, "work_to_part_J_per_m2": 3.99, "work_to_part_before_sides_relax_J_per_m2": 4.1, "work_to_part_by_PET_MAD_J_per_m2": 3.73, "given_back_as_sides_relax_J_per_m2": {"film": 0.05, "ceramic": 0.06}, "contact_angle_degrees": 0, "metal_surface_energy_J_per_m2": 1.85, "ceramic_surface_energy_mean_of_both_faces_J_per_m2": 2.31, "first_layer_above_highest_ceramic_atom_angstrom": 1.8, "first_layer_to_nearest_ceramic_atom": {"Cu–Mg": {"least_angstrom": 3.42, "mean_angstrom": 3.75, "film_atoms": 13, "film_atoms_near_the_least": 6, "near_means_within_angstrom": 0.35}, "Cu–B": {"least_angstrom": 2.03, "mean_angstrom": 2.1, "film_atoms": 13, "film_atoms_near_the_least": 13, "near_means_within_angstrom": 0.35}}, "in_the_top_angstrom_of_a_cell_of_the_bare_face": "2 B", "area_angstrom2": 73.3, "film_principal_strains": [0.0137, 0.0137], "angle_as_laid_between_film_shortest_in_plane_bond_and_face_shortest_repeat_degrees": 13.9, "k_mesh": [3, 3, 1], "crystals": ["MgB₂ is indexed in P6/mmm, with a = 3.067 Å, c = 3.504 Å, as DFT relaxed it. It started from the Crystallography Open Database's entry 1000026, which PET-MAD relaxed first."], "structure_relaxed_by_PET_MAD": {"cell_angstrom": [[-4.601, 7.97, 0.0], [-9.202, 0.0, 0.0], [0.0, 0.0, 27.608]], "elements": ["Mg", "Mg", "Mg", "Mg", "Mg", "Mg", "Mg", "Mg", "Mg", "B", "B", "B", "B", "B", "B", "B", "B", "B", "B", "B", "B", "B", "B", "B", "B", "B", "B", "Mg", "Mg", "Mg", "Mg", "Mg", "Mg", "Mg", "Mg", "Mg", "B", "B", "B", "B", "B", "B", "B", "B", "B", "B", "B", "B", "B", "B", "B", "B", "B", "B", "Mg", "Mg", "Mg", "Mg", "Mg", "Mg", "Mg", "Mg", "Mg", "B", "B", "B", "B", "B", "B", "B", "B", "B", "B", "B", "B", "B", "B", "B", "B", "B", "B", "Cu", "Cu", "Cu", "Cu", "Cu", "Cu", "Cu", "Cu", "Cu", "Cu", "Cu", "Cu", "Cu", "Cu", "Cu", "Cu", "Cu", "Cu", "Cu", "Cu", "Cu", "Cu", "Cu", "Cu", "Cu", "Cu", "Cu", "Cu", "Cu", "Cu", "Cu", "Cu", "Cu", "Cu", "Cu", "Cu", "Cu", "Cu", "Cu", "Cu", "Cu", "Cu", "Cu", "Cu", "Cu", "Cu", "Cu", "Cu", "Cu", "Cu", "Cu", "Cu"], "positions_angstrom": [[-9.202, 0.001, 5.5], [-3.067, 0.001, 5.5], [-6.134, 0.001, 5.5], [-10.736, 2.658, 5.5], [-4.601, 2.658, 5.5], [-7.668, 2.658, 5.5], [-12.269, 5.314, 5.5], [-6.134, 5.314, 5.5], [-9.202, 5.314, 5.5], [-3.069, 1.774, 7.184], [-6.137, 1.774, 7.184], [-9.204, 1.774, 7.184], [-4.603, 4.43, 7.184], [-7.671, 4.43, 7.184], [-10.738, 4.43, 7.184], [-6.137, 7.087, 7.184], [-9.204, 7.087, 7.184], [-12.272, 7.087, 7.184], [-1.531, 0.885, 7.185], [-4.599, 0.885, 7.185], [-7.666, 0.885, 7.185], [-3.065, 3.542, 7.185], [-6.132, 3.542, 7.185], [-9.2, 3.542, 7.185], [-4.599, 6.198, 7.185], [-7.666, 6.198, 7.185], [-10.734, 6.198, 7.185], [0.0, 0.0, 8.928], [-3.068, 0.0, 8.928], [-6.135, 0.0, 8.928], [-1.534, 2.656, 8.928], [-4.601, 2.656, 8.928], [-7.669, 2.656, 8.928], [-3.068, 5.313, 8.928], [-6.135, 5.313, 8.928], [-9.202, 5.313, 8.928], [-3.067, 1.769, 10.635], [-6.135, 1.77, 10.644], [-9.2, 1.769, 10.637], [-4.602, 4.424, 10.639], [-7.668, 4.426, 10.64], [-10.735, 4.425, 10.641], [-6.135, 7.082, 10.631], [-9.204, 7.084, 10.637], [-12.271, 7.082, 10.638], [-1.532, 0.882, 10.643], [-4.6, 0.883, 10.636], [-7.669, 0.883, 10.635], [-3.065, 3.538, 10.638], [-6.134, 3.54, 10.632], [-9.201, 3.54, 10.638], [-4.601, 6.195, 10.64], [-7.667, 6.198, 10.64], [-10.736, 6.196, 10.64], [-9.198, -0.013, 12.359], [-3.077, -0.002, 12.356], [-6.149, -0.016, 12.363], [-10.723, 2.667, 12.365], [-4.588, 2.653, 12.357], [-7.673, 2.662, 12.359], [-12.262, 5.298, 12.368], [-6.133, 5.307, 12.357], [-9.213, 5.32, 12.368], [-3.04, 1.724, 14.077], [-6.147, 1.76, 13.954], [-9.216, 1.777, 14.07], [-4.568, 4.397, 14.043], [-7.646, 4.469, 14.033], [-10.71, 4.426, 14.098], [-6.132, 7.091, 14.109], [-9.22, 7.094, 14.082], [-12.322, 7.064, 14.083], [-1.513, 0.88, 13.959], [-4.624, 0.919, 14.07], [-7.655, 0.875, 14.086], [-3.04, 3.518, 14.083], [-6.14, 3.518, 14.109], [-9.152, 3.551, 14.09], [-4.619, 6.143, 14.036], [-7.696, 6.212, 14.023], [-10.764, 6.202, 14.096], [-7.04, 6.244, 16.0], [-8.818, 8.077, 15.994], [-5.998, 1.959, 15.983], [-11.296, 7.5, 15.893], [-7.759, 3.765, 15.983], [-8.48, 1.345, 16.028], [-4.594, 6.894, 15.971], [-9.492, 5.611, 15.769], [-10.271, 3.151, 15.877], [-1.769, 0.72, 15.979], [-12.069, 5.039, 15.729], [-3.55, 2.559, 15.98], [-5.315, 4.406, 15.996], [-6.0, 7.27, 18.022], [-3.18, 1.135, 18.022], [-4.942, 2.975, 18.031], [-5.66, 0.513, 18.01], [-6.712, 4.814, 18.03], [-7.42, 2.367, 18.038], [-12.719, 7.875, 18.017], [-8.498, 6.632, 17.997], [-9.205, 4.209, 17.974], [-9.914, 1.768, 18.009], [-10.959, 6.03, 17.933], [-2.467, 3.609, 17.971], [-4.214, 5.428, 17.986], [-0.346, 0.324, 20.052], [-2.115, 2.163, 20.052], [-3.885, 4.002, 20.052], [-4.593, 1.55, 20.052], [-5.655, 5.841, 20.052], [-6.362, 3.389, 20.052], [-7.07, 0.937, 20.052], [-7.424, 7.68, 20.052], [-8.132, 5.228, 20.052], [-8.84, 2.776, 20.052], [-9.902, 7.068, 20.052], [-10.61, 4.615, 20.052], [-12.38, 6.454, 20.052], [-7.07, 6.25, 22.108], [-8.84, 8.089, 22.108], [-6.009, 1.959, 22.108], [-11.318, 7.476, 22.108], [-7.778, 3.798, 22.108], [-8.486, 1.346, 22.108], [-4.593, 6.863, 22.108], [-9.548, 5.637, 22.108], [-10.256, 3.185, 22.108], [-1.761, 0.733, 22.108], [-12.026, 5.024, 22.108], [-3.531, 2.572, 22.108], [-5.301, 4.411, 22.108]]}, "structure_relaxed_by_DFT": {"cell_angstrom": [[-4.601, 7.97, 0.0], [-9.202, 0.0, 0.0], [0.0, 0.0, 27.608]], "elements": ["Mg", "Mg", "Mg", "Mg", "Mg", "Mg", "Mg", "Mg", "Mg", "B", "B", "B", "B", "B", "B", "B", "B", "B", "B", "B", "B", "B", "B", "B", "B", "B", "B", "Mg", "Mg", "Mg", "Mg", "Mg", "Mg", "Mg", "Mg", "Mg", "B", "B", "B", "B", "B", "B", "B", "B", "B", "B", "B", "B", "B", "B", "B", "B", "B", "B", "Mg", "Mg", "Mg", "Mg", "Mg", "Mg", "Mg", "Mg", "Mg", "B", "B", "B", "B", "B", "B", "B", "B", "B", "B", "B", "B", "B", "B", "B", "B", "B", "B", "Cu", "Cu", "Cu", "Cu", "Cu", "Cu", "Cu", "Cu", "Cu", "Cu", "Cu", "Cu", "Cu", "Cu", "Cu", "Cu", "Cu", "Cu", "Cu", "Cu", "Cu", "Cu", "Cu", "Cu", "Cu", "Cu", "Cu", "Cu", "Cu", "Cu", "Cu", "Cu", "Cu", "Cu", "Cu", "Cu", "Cu", "Cu", "Cu", "Cu", "Cu", "Cu", "Cu", "Cu", "Cu", "Cu", "Cu", "Cu", "Cu", "Cu", "Cu", "Cu"], "positions_angstrom": [[-9.202, 0.001, 5.5], [-3.067, 0.001, 5.5], [-6.134, 0.001, 5.5], [-10.736, 2.658, 5.5], [-4.601, 2.658, 5.5], [-7.668, 2.658, 5.5], [-12.269, 5.314, 5.5], [-6.134, 5.314, 5.5], [-9.202, 5.314, 5.5], [-3.069, 1.774, 7.184], [-6.137, 1.774, 7.184], [-9.204, 1.774, 7.184], [-4.603, 4.43, 7.184], [-7.671, 4.43, 7.184], [-10.738, 4.43, 7.184], [-6.137, 7.087, 7.184], [-9.204, 7.087, 7.184], [-12.272, 7.087, 7.184], [-1.531, 0.885, 7.185], [-4.599, 0.885, 7.185], [-7.666, 0.885, 7.185], [-3.065, 3.542, 7.185], [-6.132, 3.542, 7.185], [-9.2, 3.542, 7.185], [-4.599, 6.198, 7.185], [-7.666, 6.198, 7.185], [-10.734, 6.198, 7.185], [0.0, 0.0, 8.928], [-3.068, 0.0, 8.928], [-6.135, 0.0, 8.928], [-1.534, 2.656, 8.928], [-4.601, 2.656, 8.928], [-7.669, 2.656, 8.928], [-3.068, 5.313, 8.928], [-6.135, 5.313, 8.928], [-9.202, 5.313, 8.928], [-3.066, 1.776, 10.669], [-6.134, 1.775, 10.664], [-9.2, 1.775, 10.669], [-4.6, 4.43, 10.666], [-7.668, 4.432, 10.666], [-10.734, 4.431, 10.66], [-6.134, 7.087, 10.671], [-9.203, 7.089, 10.666], [-12.269, 7.086, 10.664], [-1.533, 0.889, 10.664], [-4.601, 0.888, 10.669], [-7.669, 0.889, 10.67], [-3.066, 3.545, 10.665], [-6.134, 3.546, 10.672], [-9.201, 3.547, 10.665], [-4.6, 6.202, 10.666], [-7.667, 6.203, 10.666], [-10.736, 6.202, 10.661], [-9.201, -0.004, 12.409], [-3.071, 0.008, 12.408], [-6.149, -0.004, 12.409], [-10.72, 2.674, 12.408], [-4.59, 2.66, 12.41], [-7.668, 2.671, 12.409], [-12.261, 5.306, 12.409], [-6.133, 5.318, 12.412], [-9.211, 5.332, 12.408], [-3.038, 1.739, 14.142], [-6.149, 1.77, 14.035], [-9.216, 1.8, 14.146], [-4.562, 4.409, 14.115], [-7.649, 4.484, 14.095], [-10.713, 4.44, 14.159], [-6.128, 7.104, 14.201], [-9.227, 7.1, 14.151], [-12.318, 7.071, 14.141], [-1.507, 0.898, 14.042], [-4.621, 0.93, 14.139], [-7.653, 0.876, 14.162], [-3.035, 3.535, 14.152], [-6.144, 3.53, 14.196], [-9.159, 3.573, 14.148], [-4.614, 6.151, 14.097], [-7.706, 6.229, 14.101], [-10.765, 6.211, 14.156], [-7.042, 6.236, 16.062], [-8.83, 8.078, 16.05], [-6.003, 1.959, 16.052], [-11.308, 7.507, 15.943], [-7.76, 3.771, 16.023], [-8.485, 1.348, 16.089], [-4.604, 6.895, 16.018], [-9.498, 5.622, 15.841], [-10.264, 3.139, 15.921], [-1.779, 0.715, 16.047], [-12.071, 5.035, 15.817], [-3.551, 2.555, 16.028], [-5.31, 4.404, 16.06], [-6.0, 7.269, 18.063], [-3.184, 1.137, 18.064], [-4.943, 2.976, 18.076], [-5.66, 0.516, 18.058], [-6.718, 4.809, 18.073], [-7.421, 2.368, 18.082], [-12.716, 7.875, 18.056], [-8.499, 6.631, 18.041], [-9.206, 4.202, 18.009], [-9.916, 1.765, 18.054], [-10.957, 6.031, 17.97], [-2.47, 3.61, 18.006], [-4.218, 5.432, 18.031], [-0.344, 0.32, 20.079], [-2.114, 2.159, 20.079], [-3.884, 3.998, 20.079], [-4.592, 1.546, 20.079], [-5.653, 5.837, 20.079], [-6.361, 3.385, 20.079], [-7.069, 0.932, 20.079], [-7.423, 7.676, 20.079], [-8.131, 5.224, 20.079], [-8.839, 2.772, 20.079], [-9.901, 7.063, 20.079], [-10.608, 4.611, 20.079], [-12.378, 6.45, 20.079], [-7.069, 6.246, 22.135], [-8.839, 8.085, 22.135], [-6.007, 1.954, 22.135], [-11.316, 7.472, 22.135], [-7.777, 3.793, 22.135], [-8.485, 1.341, 22.135], [-4.592, 6.859, 22.135], [-9.547, 5.633, 22.135], [-10.255, 3.18, 22.135], [-1.76, 0.728, 22.135], [-12.024, 5.02, 22.135], [-3.53, 2.567, 22.135], [-5.299, 4.406, 22.135]]}, "work_of_adhesion_is_capped": "The calculated work to part is larger than the metal's own work of cohesion, so the work of adhesion is the latter. The work to part is the interface's, and a margin of under about 0.1 J/m² doesn't settle which would break first.", "run_times": ["search of a film's placings with PET-MAD (133 atoms): 78 s on 16 vCPUs (AMD EPYC).", "r²SCAN+rVV10 relaxation of a slab, 5 runs (52 to 133 atoms): 48 to 201 s each on 16 vCPUs (AMD EPYC, Intel Xeon)."]}